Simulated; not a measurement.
{"formula": "Sc2TeS2", "space_group": "Immm", "property": "point defect", "of": {"defect": "N on S's site"}, "method": {"name": "HSE06 supercell at one k-point, with the atoms held where r²SCAN+rVV10 left them after a search in PBEsol, and corrected for its size", "program": "VASP 6.6.1, with our DFT code for the band gap and the permittivities, our DFT code for the step to the valence-band top, and pydefect 0.10.1 for the correction", "known_error": "Only two deep acceptors' levels were checked, which were 0.06 and 0.13 eV deeper than measured. Any check of this hybrid's levels against measurement, here or in the notes, used r²SCAN's step from the supercell's highest filled level to the valence-band top. None was repeated with the hybrid's own step, which is used here. That step is calculated in our DFT code, and is taken to be the same in VASP."}, "notes": ["Charges from +1 to −1 were calculated, in a supercell of 50 atoms whose images lie 10.9 Å apart. There, at one mean-value k-point, away from Γ, VASP relaxed ten defect structures with PBEsol, and then, with r²SCAN+rVV10, the best at each charge that the defect held. A relaxation stops, often at its first step in the second functional, once it is predicted to gain under 4 meV more in the first or 8 meV in the second, and that gain is counted. One that runs out of steps may have up to 50 meV left. The size correction (after Kumagai and Oba) uses a static permittivity of 17 to 24 by axis.", "Only the nearest neighbours are listed, so longer bonds may be left out.", "The remaining notes are on the crystal's structure and ground state.", "Without spin–orbit coupling, a narrow gap in r²SCAN+rVV10 of a compound of Sb, Te, Hg or Tl can be too wide as well as too narrow."], "values": {"host_band_gap_eV": 1.53, "stable_charges": [1, -1], "transition_levels": [{"charges": "+1/-1", "above_valence_band_eV": null, "below_conduction_band_eV": null}]}, "structure": {"cell": {"a": 3.9, "b": 5.079, "c": 12.531}, "sites": [["Sc", "4i", 0, 0, 0.1707], ["Te", "2b", 0, 0.5, 0.5], ["S", "4j", 0.5, 0, 0.3044]], "relaxed_in": "r²SCAN+rVV10", "starting_structure": "a calculated one, made by putting other elements into a structure from the Materials Project or the Crystallography Open Database and relaxing it with the learned potential PET-OMat"}, "ground_state": {"method": "r²SCAN+rVV10", "program": "our DFT code", "energy_above_hull_meV_per_atom": 25, "magnetic_order": "none"}, "notes_on_the_results": {"notes": ["VASP then ran HSE06 on four of the defect's structures and on the perfect cell, with the atoms held. Those are the states that were stable in r²SCAN or might become so, and the hybrid hasn't tested any other charge. The valence-band top is the perfect cell's highest level, moved by HSE06's own step from its k-point to the true top, and the gap of 1.5 eV is HSE06's by our DFT code. These values leave out spin–orbit coupling, which narrows the ground state's gap by 0.08 eV. The step from the perfect cell's highest filled level to the valence-band top is 0.49 eV, by two HSE06 runs in our DFT code on r²SCAN+rVV10's structures: the perfect supercell at its one k-point, and the crystal's own cell on a k-mesh. Having only one k-point shifts that level, usually downwards through the exact exchange, and counting the step from it cancels that error.", "As the Fermi level rises through the gap, the defect's charge goes from +1 to −1.", "At a charge of −1, it has 4 Sc at 2.12 to 2.15 Å, where S had 4 Sc at 2.57 Å, and lies 0.4 Å off the site. At a charge of +1, it has 4 Sc at 2.09 to 2.18 Å, where S had 4 Sc at 2.57 Å, and lies 0.5 Å off the site, and 2 Te atoms have moved 1.1 Å off their sites, and two Te have formed a bond of 2.86 Å.", "With two or more holes, this defect may have a lower structure than the search found, since the atoms around it can then bond or move in more ways than were tried. So the values that this is likeliest to change aren't given, and the others are for the structures that were found."]}, "run_times": {"this_property": ["Our DFT code, r²SCAN single point, 2 runs (5 atoms): 5 s (72 k-points) and 12 s (320 k-points) on 4 vCPUs (AMD EPYC).", "Our DFT code, r²SCAN single point with band energies, 3 runs (5 atoms, 72 k-points): from 7 s (bands at 12 k-points) to 46 s (bands at 109 k-points) on 4 vCPUs, summing to 61 s.", "Our DFT code, HSE06 single point with band energies (5 atoms, 144 k-points, bands at 6 k-points): 1.8 min on 16 vCPUs (Intel Xeon).", "Our DFT code, r²SCAN single point with band energies (5 atoms, 243 k-points, bands at 4 k-points): 4 s on 4 vCPUs (AMD EPYC 9R45).", "Our DFT code, r²SCAN DFPT Γ-point phonons, permittivity and Born charges with their ground state (5 atoms, 144 k-points, 576-point k-mesh for the density and further k-points of its own for the field's response): 1.9 min on 4 vCPUs (Intel Xeon Platinum 8375C).", "pydefect, finite-size charge corrections, 19 runs: 2 to 4 s each on 4 vCPUs, summing to 59 s.", "Our DFT code, HSE06 single point of the perfect supercell for the step to the valence-band top (50 atoms, 1 k-point): 16 s on 16 vCPUs (Intel Xeon).", "Our DFT code, HSE06 single point with band edges for the step to the valence-band top (5 atoms, 168 k-points): 23 s on 16 vCPUs (Intel Xeon).", "Its runs, timed or not, include those on the perfect crystal, and the semilocal search for the defect's structures."]}}